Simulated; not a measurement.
{"formula": "Ba2BiInSe5", "space_group": "Cmc2_1", "property": "vacancy", "of": {"defect": "Bi vacancy", "charge": 0}, "method": {"name": "r²SCAN+rVV10 supercell, relaxed in a fixed cell", "program": "dft", "known_error": "In 25 pure metals the vacancy's energy was 0.3 eV from the measured one on average and up to 1.1 eV off, and five vacancies other than O's in compounds with a gap were 0.2 to 1.1 eV too low; no alloy or metallic compound was checked, and of magnetic compounds only two oxides, whose O vacancies were 0.3 and 0.9 eV too high."}, "notes": ["It is in a supercell of 90 atoms that repeats every 13.2 Å.", "In the compound the chemical potential of Bi is at most its element's, and wherever it is lower, the vacancy costs less by as much.", "Only the neutral defect was calculated, though in a crystal with a gap a charged one may cost less.", "The values leave out spin–orbit coupling."], "caution": "The crystal's structure or ground state is in some doubt; see the notes after the results.", "structure": {"cell": {"a": 4.325, "b": 19.093, "c": 13.23}, "sites": [["Ba", "4a", 0, 0.1134, 0], ["Ba", "4a", 0, 0.129, 0.3735], ["Bi", "4a", 0, 0.2163, 0.6632], ["In", "4a", 0, 0.442, 0.2438], ["Se", "4a", 0, 0.045, 0.6322], ["Se", "4a", 0, 0.2847, 0.0177], ["Se", "4a", 0, 0.3125, 0.32], ["Se", "4a", 0, 0.3585, 0.6843], ["Se", "4a", 0, 0.4957, 0.914]], "relaxed_in": "r²SCAN+rVV10", "starting_structure": "a measured one from the Crystallography Open Database"}, "values": {"formation_energy_with_its_atom_put_in_its_element_eV": 3.41, "the_same_with_no_atom_moved_eV": 4.59, "element_as": "rhombohedral Bi (space group R-3m)", "change_of_net_moment_muB": 1.0}, "ground_state": {"method": "r²SCAN+rVV10", "program": "dft", "energy_above_hull_meV_per_atom": 0, "magnetic_order": "none"}, "notes_on_the_results": {"notes": ["Relaxing moves the nearest atoms: 5 Se by between 2.01 Å inwards and 0.18 Å outwards. The distances that shorten by 0.4 Å or more, to under 3.6 Å, are 1 Se–Se from 4.12 to 2.35 Å, 1 Se–Se from 4.33 to 3.17 Å and 1 Se–Se from 4.03 to 3.40 Å.", "The crystal's gap in r²SCAN+rVV10 is 1.41 eV, and the vacancy leaves 1.0 electrons in it, about 0.3 eV above the valence band, and 1.0 empty states in it, about 1.1 eV above the valence band.", "A learned potential (PET-OMat) gave DFT its first guess. It also pushed the atoms around this vacancy to look for other minima, and the lowest that it reached in that way led DFT to a higher form. Eight further starting structures for DFT had a new bond between two of the vacancy's anions, or one anion moved into the empty site. One of the second kind gave the lowest form. Also relaxed: the same site from a pushed guess, 0.05 eV higher (its largest move is Se's 1.37 Å and its shortest new contact is Se–Se at 2.39 Å); the same site from a starting structure with an anion in the empty site, 0.16 eV higher (its largest move is Se's 2.18 Å and its shortest new contact is Se–Se at 2.37 Å); the same site from a starting structure with bonded anions, 0.26 eV higher (its largest move is Se's 1.28 Å and its shortest new contact is Se–Se at 2.37 Å); the same site from a starting structure with bonded anions, 0.68 eV higher; the same site from its first guess, 0.72 eV higher; the same site from a starting structure with bonded anions, 0.90 eV higher.", "The remaining notes are on the crystal's structure and ground state.", "Spin–orbit coupling narrows the gap in r²SCAN+rVV10 little, if at all. In our tests on such compounds of Pb, Bi or Po, that gap was typically 20 to 30% narrower than HSE06's, which may itself be too wide."]}, "run_times": {"this_property": ["The learned potential PET-OMat, relaxations of a supercell with a vacancy (89 atoms, 1 defect position): 97 s on 16 vCPUs (AMD EPYC).", "r²SCAN+rVV10 relaxation in a fixed cell, 18 runs (2 k-points): from 29 s (89 atoms, 7 steps) to 3.3 min (89 atoms, spin-polarised, 8 steps) on 16 vCPUs, summing to 31 min.", "r²SCAN+rVV10 single point, 27 runs (89 atoms): from 26 s (2 k-points, spin-polarised) to 4.2 min (8 k-points, spin-polarised) on 16 vCPUs, summing to 33 min.", "r²SCAN+rVV10 single point (18 atoms, 40 k-points): 46 s on 4 vCPUs (Intel Xeon).", "Together these used 18 vCPU-hours.", "Its runs, timed or not, include those on the perfect crystal, but not any shared ones behind its element's energy."]}}